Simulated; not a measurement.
{"material": "amorphous Sb₅₀Ga₁₂Te₃₈", "nominal_atomic_percent": {"Ga": 12.0, "Sb": 50.0, "Te": 38.0}, "how_its_cells_were_made": "A learned potential (a NEP) cooled 6 melts of about 100 atoms (starting temperature 1200 K) at 0.7 K/ps, under 0.3 GPa, and another, PET-MAD, annealed them. VASP, in r²SCAN+rVV10 without spin, then relaxed each glass's atoms and volume at 0 K. The melts were cooled under a load, which was chosen to bring six trial glasses near their measured densities. So fast a quench leaves more disorder than a real glass has, and the composition may really crystallise or unmix.", "cell": "Number 3 of 6. One cell's values scatter about the glass's.", "atoms_in_the_cell": {"Ga": 12, "Sb": 50, "Te": 38}, "structure": {"method": "A learned potential's quench, last relaxed in r²SCAN+rVV10 by our DFT code.", "cubic_cell_side_angstrom": 14.938, "positions_angstrom": {"Ga": [[13.83, 8.57, 8.23], [12.24, 8.34, 11.31], [14.67, 13.27, 0.72], [13.78, 4.46, 1.6], [9.06, 4.08, 6.23], [9.81, 8.91, 14.75], [8.79, 11.64, 6.54], [10.09, 8.02, 7.64], [10.64, 0.09, 6.47], [11.23, 11.88, 9.4], [1.09, 11.12, 6.07], [11.91, 5.35, 13.48]], "Sb": [[4.09, 10.28, 12.97], [1.57, 3.64, 9.32], [0.6, 5.88, 4.87], [2.53, 1.05, 10.21], [4.03, 14.53, 13.99], [3.22, 2.11, 12.76], [5.29, 13.7, 2.12], [2.1, 11.79, 8.46], [6.45, 2.97, 11.39], [12.91, 4.27, 5.76], [8.97, 7.48, 3.69], [6.59, 13.88, 4.73], [0.38, 1.91, 13.54], [0.06, 2.51, 7.11], [2.65, 6.86, 2.9], [5.73, 11.09, 0.3], [2.66, 13.78, 3.42], [13.05, 1.07, 9.74], [7.92, 2.21, 2.45], [1.04, 14.66, 7.38], [2.38, 9.47, 10.23], [8.72, 13.87, 2.77], [10.96, 11.29, 5.04], [6.73, 7.31, 5.49], [10.67, 1.24, 11.49], [6.69, 14.76, 12.9], [3.58, 12.85, 11.66], [4.92, 11.64, 7.89], [12.83, 12.53, 12.84], [6.44, 11.08, 5.42], [11.12, 8.44, 5.27], [7.11, 8.58, 0.3], [5.04, 0.89, 8.85], [12.9, 6.97, 2.18], [7.29, 5.0, 1.95], [6.04, 13.33, 10.05], [13.97, 8.96, 0.34], [2.59, 6.99, 6.72], [9.03, 10.99, 2.98], [5.41, 5.51, 10.04], [6.42, 9.88, 11.34], [2.3, 11.24, 2.07], [2.98, 4.17, 1.8], [1.64, 3.19, 4.78], [4.77, 6.95, 13.86], [4.95, 8.96, 9.02], [8.23, 4.07, 13.39], [5.26, 4.31, 0.02], [13.97, 2.64, 3.58], [5.63, 4.9, 4.3]], "Te": [[14.6, 14.21, 11.35], [1.79, 8.19, 0.53], [3.67, 0.1, 6.38], [1.0, 7.18, 9.09], [7.82, 12.33, 13.87], [8.6, 1.45, 14.54], [14.28, 3.43, 11.29], [14.91, 13.35, 5.09], [12.4, 14.31, 14.93], [10.0, 9.24, 12.18], [13.47, 10.44, 10.11], [1.16, 0.37, 1.55], [12.27, 3.18, 14.81], [3.0, 10.16, 4.55], [10.24, 4.88, 4.03], [9.16, 10.25, 8.8], [5.49, 8.07, 2.62], [0.82, 11.86, 13.73], [12.48, 13.61, 7.85], [8.21, 6.09, 7.77], [10.61, 6.52, 0.56], [11.0, 10.84, 1.0], [10.33, 4.62, 11.52], [5.18, 1.57, 2.22], [6.97, 7.07, 12.08], [0.95, 4.52, 14.81], [3.16, 5.7, 11.7], [10.26, 13.28, 11.44], [14.43, 11.25, 2.49], [8.49, 1.88, 9.73], [11.0, 2.64, 7.35], [6.95, 2.69, 5.57], [13.9, 7.0, 12.83], [12.01, 6.82, 9.06], [3.88, 4.57, 7.31], [8.46, 14.09, 7.47], [14.24, 9.23, 5.81], [11.06, 0.01, 3.9]]}}, "density": {"method": "The volume that VASP's r²SCAN+rVV10 gave after the learned potential's quench.", "known_error": "It was about 4% under the measured density in 32 chalcogenide glasses and films.", "g_per_cm3": 5.86}, "thermal_conductivity": {"method": "Calculated by the harmonic theory of Allen and Feldman, in r²SCAN+rVV10 without spin, by our plane-wave PAW DFT code. That relaxed the cell's atoms again at its volume, to 0.003 eV/Å, and found its force constants by perturbation theory, at 420 eV and Γ. They were interpolated to 4×4×4 wavevectors. The long-ranged forces of the Born charges are left out in this cell, where the filled and empty levels at that k-point, which may be a defect's, lie within 0.5 eV, and the levels there are smeared by 0.05 eV. A mode's diffusivity sums its couplings to the others by the heat flux, and we gave that sum's delta function a Gaussian's standard deviation of 0.29 meV, which is four spacings of the lower half of the modes. The modes have Bose–Einstein statistics, and the structure is frozen at every temperature. Anharmonicity, the long free paths of sound waves, any electrons' heat and a film's interfaces are left out.", "known_error": "It usually reads low, and it failed its check on changes. For about 35 chalcogenide glasses and films at room temperature, it gave a median of about 0.75 of the measured value, and 0.6 to 1.15 for eight in ten. Most bulk selenides read about 0.7, as did Ge₂Sb₂Te₅, the best-measured film, while one laboratory's films and two Te-rich glasses mostly read high. It followed the changes among bulk Ge–Ga–Se glasses, but among like tellurides it did worse than assuming none. Other temperatures are unchecked, and many such glasses soften or crystallise below 600 K.", "at_300_k_w_per_m_k": 0.155, "along_x_y_and_z_at_300_k_w_per_m_k": [0.15, 0.154, 0.16], "by_temperature_w_per_m_k": {"100 K": 0.146, "150 K": 0.151, "200 K": 0.153, "250 K": 0.154, "300 K": 0.155, "400 K": 0.155, "500 K": 0.155, "600 K": 0.156}}, "run_times": ["r²SCAN+rVV10 relaxation, perturbation theory and Allen–Feldman sums in our DFT code (100 atoms): 4,050 s on 16 vCPUs (AMD EPYC)."]}